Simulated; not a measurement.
{"formula": "Mn2RhPt", "space_group": "I4/mmm", "property": "electric field gradients and quadrupole couplings", "method": {"name": "r²SCAN", "program": "dft", "known_error": "These runs use the DFT code's usual PAW data, as the ground state did."}, "notes": ["The gradients are for atoms at rest. Vzz is the tensor's principal value of largest size. A coupling is the size of eQVzz/h, for the isotope's tabulated quadrupole moment Q (Stone, IAEA, INDC(NDS)-0833, 2021).", "Spin–orbit coupling is left out, which can move the gradients at and beside Pt. In our tests it moved some heavy elements' by next to nothing, and Bi's in Bi₂Se₃ by over half.", "We haven't compared a gradient at Pt with measurement, so the known error doesn't cover it.", "The gradients are those of the magnetic state, whose order, uneven filling of the orbitals or slight distortion can give a site a gradient or an asymmetry that the structure's symmetry forbids. Where it makes a site's atoms differ, the largest is given. An NQR line leaves out the hyperfine field of that order, which would split it.", "The remaining notes are on the crystal's structure and ground state.", "r²SCAN can give a metal moments that are too large, or that the real one lacks, and can choose the wrong order.", "r²SCAN's large moments on Mn made several metals' volumes over 5% too large in our tests."], "caution": "Some of these results are doubtful; see the notes after them.", "structure": {"cell": {"a": 3.955, "c": 7.262}, "sites": [["Mn", "4d", 0, 0.5, 0.25], ["Rh", "2a", 0, 0, 0], ["Pt", "2b", 0, 0, 0.5]], "relaxed_in": "r²SCAN", "starting_structure": "a calculated one from the Open Quantum Materials Database"}, "values": {"sites": {"Mn": {"Vzz_1e21_V_per_m2": -1.49, "asymmetry": 0.0, "isotope": "55Mn", "quadrupole_coupling_size_MHz": 11.9, "highest_NQR_line_MHz": 3.56}, "Rh": {"Vzz_1e21_V_per_m2": 2.27, "asymmetry": 0.0}, "Pt": {"Vzz_1e21_V_per_m2": 8.83, "asymmetry": 0.0, "Vzz_axis": "along c"}}}, "ground_state": {"method": "r²SCAN", "program": "dft", "energy_above_hull_meV_per_atom": 2, "magnetic_order": "antiferromagnetic"}, "notes_on_the_results": {"notes": ["By Löwdin's projections in the DFT code, Pt's d orbitals hold 9.08 electrons, and dxy + dx²−y² − (dxz + dyz)/2 − dz² is −0.06, with z along the axis of Vzz. These counts move charge from anions to cations, so they compare only between sites with like neighbours, and to about 0.03 electron. A positive imbalance makes Vzz more positive, but uneven p orbitals, which aren't counted, often outweigh it.", "The gradient at Pt is what is left of large parts that cancel.", "At Mn and Rh, a coarser mesh of k-points may change the gradient by up to a quarter, or by 0.04 × 10²¹ V/m² where it is small.", "The remaining notes are on the crystal's structure and ground state.", "The crystal's relaxation began in space group Fm-3m with 4 atoms in the primitive cell, and didn't keep that symmetry.", "Against the structure on which the magnetic orders were first compared, the lowest one's relaxation strains the crystal by up to 16.9%."]}, "run_times": {"this_property": ["r²SCAN single point with electric field gradients (8 atoms, 3,468 k-points, spin-polarised): 82 s on 16 vCPUs (Intel Xeon).", "r²SCAN single point with electric field gradients on a coarser k-mesh as a check (8 atoms, 1,536 k-points, spin-polarised): 91 s on 4 vCPUs (Intel Xeon).", "r²SCAN single point (8 atoms, 810 k-points, spin-polarised): 31 s on 4 vCPUs (AMD EPYC).", "Together these used 30 vCPU-minutes."]}}